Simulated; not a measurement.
{"title": "Co-reactant's ligand exchange, on α-cristobalite SiO₂(101) with 4.9 single silanols per nm²: first AlMe₃ monomer binds at O–H and loses Me as CH₄; and in this step H₂O replaces the grafted group's Me with OH, releasing CH₄", "sort": "co-reactant's ligand exchange", "process": "Steps of this sort occur in a co-reactant's half-cycle of atomic layer deposition. These molecules and this surface are one of many combinations that were calculated for comparison, and need not be a working process.", "equation": "O–AlMe₂* + H₂O → O–AlMe(OH)* + CH₄", "notation": "A star marks what is bound to the surface. The atoms before a grafted atom count the surface's hydrogens that its ligands have taken, and it may be bonded to more. Me is methyl.", "surface": "α-cristobalite SiO₂(101) with 4.9 single silanols per nm², carrying the product of O–H* + AlMe₃ → O–AlMe₂* + CH₄. Its Al atom is bonded to one O and one OH of the face's own", "molecules": ["AlMe₃, trimethylaluminium (TMA)", "H₂O, water", "CH₄, methane"], "series": [{"series": "on several surfaces: first AlMe₃ monomer binds at X–H and loses Me as CH₄; and in this step H₂O replaces the grafted group's Me with OH, releasing CH₄", "what_changes": "the surface", "here": "α-cristobalite SiO₂(101) with 4.9 single silanols per nm²"}, {"series": "on α-cristobalite SiO₂(101) with 4.9 single silanols per nm²: first MMe₃ binds at O–H and loses Me as CH₄; and in this step H₂O replaces the grafted group's Me with OH, releasing CH₄", "what_changes": "the central atom M", "here": "Al"}, {"series": "on α-cristobalite SiO₂(101) with 4.9 single silanols per nm²: first AlL₃ binds at O–H and loses L as HL; and in this step H₂O replaces the grafted group's L with OH, releasing HL", "what_changes": "the ligand L", "here": "Me"}, {"series": "on α-cristobalite SiO₂(101) with 4.9 single silanols per nm²: first a precursor of Al binds at O–H and loses Me as CH₄; and in this step H₂O replaces the grafted group's Me with OH, releasing CH₄", "what_changes": "the rest of the precursor", "here": "AlMe₃ monomer"}, {"series": "on α-cristobalite SiO₂(101) with 4.9 single silanols per nm²: first AlMe₃ monomer binds at O–H and loses Me as CH₄; and in this step HY replaces the grafted group's Me with Y, releasing CH₄", "what_changes": "the molecule HY", "here": "H₂O"}, {"series": "on α-cristobalite SiO₂(101) with 4.9 single silanols per nm²: first AlMe₃ monomer binds at O–H and loses Me as CH₄; and in this step H₂O replaces the grafted group's Me with OH, releasing CH₄, with or without a helper, whose own adsorption counts in energies from the gas", "what_changes": "the helping molecule", "here": "none"}, {"series": "on α-cristobalite SiO₂(101) with 4.9 single silanols per nm²: H₂O replaces one Me of grafted AlMe₃ monomer after another", "what_changes": "the number of ligands already replaced", "here": 0}], "method": {"slab": "The slab was cut from the bulk crystal, with two sheets of tetrahedra. Its lowest layers are held at the bulk's places, and their cut bonds are capped with H. Its top was annealed with the learned potential PET-MAD-S 1.6, and r²SCAN+rVV10 then chose among several forms. The cell has r²SCAN+rVV10's own lattice constants. For this record DFT relaxed all but the 40 held atoms of the slab's 120 (AlSi₃₂C₂H₂₁O₆₄), in a periodic cell of 12.86 by 12.86 Å at 99° (1.63 nm²) that is 25 Å high.", "dft": "Plane-wave PAW DFT in our DFT code, with a cutoff of 540 eV (around which the plane waves fade out), the Γ point alone, Gaussian smearing of 0.01 eV and a dipole correction. Each gas is one molecule in a box, at the same cutoff. Structures were converged on r²SCAN+rVV10's own forces, to 0.03 eV/Å unless a doubt says otherwise, by our optimiser, in which a learned potential only chooses the next point. Each energy is then a single point with a search for lower electronic states, magnetic ones included. The values in HSE06-D3(BJ), rev-vdW-DF2, RPBE and ωB97M-V are such single points on r²SCAN+rVV10's structures, and not those methods' own minima or saddles. RPBE has no dispersion term, so can put a state that dispersion binds, as it does a large adsorbed molecule, far too high.", "search": "Paths were searched with the potential PET-MAD (PET-MAD-S 1.6, learned from r²SCAN without spin), with D3(BJ) added. From 6 choices of reacting atoms it relaxed 217 poses with the bonds half made, tried to climb from 32 of them to saddles, and drove the bonds from 20 other starts, and found 40 paths, repeats included. The choices were of these sorts: at the grafted Al, with the molecule's hydrogen going straight to the Me; at the grafted Al, with the molecule's proton passed on by an OH bonded to one Si; at the grafted Al, with the molecule's proton passed on by an OH bonded to one Al and one Si. A second learned potential made 175 further searches for saddles and relaxed 200 poses of the adsorbed gas. 9 of the lowest paths were then tried in DFT. The record gives one that runs downhill from the gas if there is one, and otherwise the lowest, preferring those without side reactions. Each saddle has a negative curvature in DFT, and was followed down on both sides. A lower path, or another reaction altogether, may exist. Any barrier between the gas and the path's start wasn't searched for in DFT.", "clusters": "A value “on a cluster” is the slab's in ωB97M-V, plus the named method's less ωB97M-V's on C2H13AlO3Si, which is cut from each structure around the reacting atoms, with H on its 4 cut bonds. A gas is its own cluster. Those runs are our DFT code's, all-electron and scalar-relativistic, with the functionals in x2c-TZVPPall with added diffuse functions, and with no counterpoise correction. CCSD(T) is on restricted Hartree–Fock orbitals, with a frozen core and frozen natural orbitals, in x2c-TZVPPall, and MP2 adds the step to x2c-QZVPPall with diffuse functions, without extrapolating. Whatever the cluster leaves out, such as most of a molecule's binding by dispersion, stays the hybrid's. As a test of the cut, the change from r²SCAN+rVV10 to ωB97M-V in the barrier differs by 0.02 eV between cluster and slab, or 2% of that value.", "zero_point_terms": "They are harmonic, from the vibrations of 16 atoms at and around the reacting bonds, with all the others held. Each is for r²SCAN+rVV10's own states, and needn't suit a method whose value is between others.", "warnings": "The optimiser's points go through the program's interface for dynamics, which can warn of a trajectory's energy whenever the search jumps to an unrelated structure. A real change of electronic state at a given structure shows against its single point, and is then listed as a doubt."}, "known_errors": ["This sort of step missed our check against measurements. Against 4 measured apparent activation energies, of silanes with silica's OH and of water with Al–CH₃, with zero-point terms added, r²SCAN+rVV10 was off by 0.27 eV on average (31% of their mean size), and too low in 2. On the same structures the error was 0.26 eV (30%) in HSE06-D3(BJ), 0.28 eV (33%) in rev-vdW-DF2, 0.48 eV (56%) in RPBE. Of 5 differences over 0.3 eV between those cases, r²SCAN+rVV10 had the right sign in 3, and was off by 0.45 eV (55%) on average. One reference was measured in supercritical CO₂, and one is our slope through two measured rates. No barrier of a metal precursor, or on a nitride, was checked. As a rough test of energies, one molecule's ligand exchanges in r²SCAN+rVV10 released this share of a whole cycle's measured heat, which includes the film's condensation: 72% for Al₂O₃.", "In 97 random steps of this kind, searched with one potential, a second search with twice the tries found a path more than 0.1 eV lower, or one with no barrier, in 16, where barriers averaged 0.9 eV. Three slower ones hadn't ended, and neither search can find a mechanism that wasn't among its routes.", "On our structures, mostly of non-metals, VASP's single points repeated 133 of r²SCAN+rVV10's barriers to 0.008 eV on average (1% of their mean size), and 159 reaction energies to 0.012 eV (1%). A finer k-mesh moved such values by under 0.01 eV on average (under 1%), and by 0.17 eV at most.", "Energies are electronic ones, extrapolated to no smearing, with no zero-point, thermal or entropy terms and no spin–orbit coupling. They hold for this slab and coverage, and the slab's size wasn't varied for this case."], "doubts": ["Some of these results are doubtful; see the notes after them."], "reacting_bonds": {"site_and_mechanism": "at the grafted Al, with the molecule's proton passed on by an OH bonded to one Al and one Si", "bonds_to_form": ["Al112–O121", "H122–O105", "H102–C113"], "bonds_to_break": ["O121–H122", "O105–H102", "Al112–C113"]}, "outcome": "One saddle was found on the path.", "values": [{"quantity": "barrier", "definition": "The energy of the saddle less that of the path's start.", "eV": {"r²SCAN+rVV10": 0.72, "CCSD(T) on a cluster": 1.02, "HSE06-D3(BJ)": 0.85, "rev-vdW-DF2": 0.71, "RPBE": 0.9, "ωB97M-V": 0.99}, "agreement": "The slab's 4 methods with dispersion span 0.28 eV, or 39% of r²SCAN+rVV10's value.", "zero_point_term_to_add_eV": {"r²SCAN+rVV10": -0.13}}, {"quantity": "saddle's energy from the gas", "definition": "The energy of the saddle less that of the reactants apart. It's negative where the saddle lies below the gas's level.", "eV": {"r²SCAN+rVV10": -0.22, "CCSD(T) on a cluster": 0.13, "HSE06-D3(BJ)": -0.1, "rev-vdW-DF2": -0.18, "RPBE": 0.17, "ωB97M-V": 0.1}, "agreement": "The slab's 4 methods with dispersion disagree on the sign, and span 0.32 eV, or 145% of r²SCAN+rVV10's value. RPBE, without dispersion, has the opposite sign to r²SCAN+rVV10. CCSD(T) on a cluster has the opposite sign to r²SCAN+rVV10.", "zero_point_term_to_add_eV": {"r²SCAN+rVV10": -0.04}}, {"quantity": "reverse barrier", "definition": "The energy of the saddle less that of the path's end.", "eV": {"r²SCAN+rVV10": 0.99, "CCSD(T) on a cluster": 1.25, "HSE06-D3(BJ)": 1.05, "rev-vdW-DF2": 1.0, "RPBE": 1.21, "ωB97M-V": 1.23}, "agreement": "The slab's 4 methods with dispersion span 0.24 eV, or 24% of r²SCAN+rVV10's value.", "zero_point_term_to_add_eV": {"r²SCAN+rVV10": -0.11}}, {"quantity": "adsorption energy", "definition": "The energy of the path's start less that of the reactants apart. It's negative where the gas binds. The value includes a change of the surface's own, in which O105–Al112 parted. Only places near the reacting sites were searched.", "eV": {"r²SCAN+rVV10": -0.94, "CCSD(T) on a cluster": -0.89, "HSE06-D3(BJ)": -0.95, "rev-vdW-DF2": -0.89, "RPBE": -0.72, "ωB97M-V": -0.89}, "agreement": "The slab's 4 methods with dispersion agree on the sign, and span 0.06 eV, or 6% of r²SCAN+rVV10's value. RPBE, without dispersion, has the same sign as r²SCAN+rVV10.", "zero_point_term_to_add_eV": {"r²SCAN+rVV10": 0.09}}, {"quantity": "reaction energy", "definition": "The energy of the products apart less that of the reactants apart. It's negative where the step releases energy. The surface after was relaxed from this path's end, and may not be in its lowest form.", "eV": {"r²SCAN+rVV10": -1.53, "CCSD(T) on a cluster": -1.51, "HSE06-D3(BJ)": -1.43, "rev-vdW-DF2": -1.47, "RPBE": -1.5, "ωB97M-V": -1.48}, "agreement": "The slab's 4 methods with dispersion agree on the sign, and span 0.10 eV, or 7% of r²SCAN+rVV10's value. RPBE, without dispersion, has the same sign as r²SCAN+rVV10.", "zero_point_term_to_add_eV": {"r²SCAN+rVV10": 0.03}}, {"quantity": "reaction energy to the lowest product found", "definition": "The same equation's energy, to the lowest product of a separate search over sites and conformers, which a learned potential proposed and DFT relaxed. No path to that product was calculated. This case's series take this value. Its route or site, before it relaxed: at the grafted Al, with the molecule's hydrogen going straight to the Me. In it Al112 is bonded to O98, O121, C117 and O105; O121 is bonded to H123 and Al112.", "eV": {"r²SCAN+rVV10": -1.9, "HSE06-D3(BJ)": -1.78, "rev-vdW-DF2": -1.85, "RPBE": -1.82, "ωB97M-V": -1.82}, "agreement": "The slab's 4 methods with dispersion agree on the sign, and span 0.12 eV, or 6% of r²SCAN+rVV10's value. RPBE, without dispersion, has the same sign as r²SCAN+rVV10."}, {"quantity": "reaction energy before anything leaves", "definition": "The energy of the path's end less that of the reactants apart.", "eV": {"r²SCAN+rVV10": -1.21, "CCSD(T) on a cluster": -1.12, "HSE06-D3(BJ)": -1.15, "rev-vdW-DF2": -1.18, "RPBE": -1.03, "ωB97M-V": -1.13}, "agreement": "The slab's 4 methods with dispersion agree on the sign, and span 0.08 eV, or 7% of r²SCAN+rVV10's value. RPBE, without dispersion, has the same sign as r²SCAN+rVV10.", "zero_point_term_to_add_eV": {"r²SCAN+rVV10": 0.07}}, {"quantity": "desorption energy of what leaves", "definition": "The energy of the products apart less that of the path's end. It includes the surface's relaxation afterwards, and no barrier to it was searched for.", "eV": {"r²SCAN+rVV10": -0.32, "CCSD(T) on a cluster": -0.39, "HSE06-D3(BJ)": -0.28, "rev-vdW-DF2": -0.29, "RPBE": -0.47, "ωB97M-V": -0.35}, "agreement": "The slab's 4 methods with dispersion agree on the sign, and span 0.07 eV, or 22% of r²SCAN+rVV10's value. RPBE, without dispersion, has the same sign as r²SCAN+rVV10.", "zero_point_term_to_add_eV": {"r²SCAN+rVV10": -0.04}}], "rate_constants": {"about": "log₁₀ of rates in s⁻¹ over one saddle at one site, by harmonic transition-state theory. Each takes its method's energies, and r²SCAN+rVV10's quantum vibrations of the atoms that the zero-point terms cover, with those under 50 cm⁻¹ raised to that. The spread is that of the methods with dispersion. It isn't the whole error, since tunnelling, other paths, anharmonic motion and the other atoms' entropy are left out. None is given where a barrier is too low for the theory, or from a molecule that the method binds by under 3kT. They haven't been checked against measurements, and aren't rates of growth or etching.", "tables": [{"of": "From the gas over the saddle. It's for a free site and an ideal gas at 1 Torr, and holds while adsorbed molecules mostly desorb again. None is given where they would mostly fill the site.", "rates": [{"celsius": 200, "log10_per_second": {"r²SCAN+rVV10": 4.9, "CCSD(T) on a cluster": 1.2, "HSE06-D3(BJ)": 3.6, "rev-vdW-DF2": 4.5, "RPBE": 0.8, "ωB97M-V": 1.5}, "spread_in_decades": 3.7}, {"celsius": 300, "log10_per_second": {"r²SCAN+rVV10": 4.4, "CCSD(T) on a cluster": 1.3, "HSE06-D3(BJ)": 3.3, "rev-vdW-DF2": 4.1, "RPBE": 1.0, "ωB97M-V": 1.6}, "spread_in_decades": 3.1}, {"celsius": 400, "log10_per_second": {"r²SCAN+rVV10": 4.0, "CCSD(T) on a cluster": 1.4, "HSE06-D3(BJ)": 3.1, "rev-vdW-DF2": 3.7, "RPBE": 1.1, "ωB97M-V": 1.7}, "spread_in_decades": 2.6}]}, {"of": "From the path's start over the saddle. The molecule can desorb instead, so this doesn't rank gases by how readily they react.", "rates": [{"celsius": 100, "log10_per_second": {"r²SCAN+rVV10": 3.8, "CCSD(T) on a cluster": -0.3, "HSE06-D3(BJ)": 2.0, "rev-vdW-DF2": 3.9, "RPBE": 1.4, "ωB97M-V": 0.1}, "spread_in_decades": 4.2}, {"celsius": 200, "log10_per_second": {"r²SCAN+rVV10": 5.4, "CCSD(T) on a cluster": 2.2, "HSE06-D3(BJ)": 4.0, "rev-vdW-DF2": 5.4, "RPBE": 3.5, "ωB97M-V": 2.5}, "spread_in_decades": 3.2}, {"celsius": 300, "log10_per_second": {"r²SCAN+rVV10": 6.4, "CCSD(T) on a cluster": 3.8, "HSE06-D3(BJ)": 5.2, "rev-vdW-DF2": 6.5, "RPBE": 4.9, "ωB97M-V": 4.1}, "spread_in_decades": 2.7}, {"celsius": 400, "log10_per_second": {"r²SCAN+rVV10": 7.1, "CCSD(T) on a cluster": 4.9, "HSE06-D3(BJ)": 6.1, "rev-vdW-DF2": 7.2, "RPBE": 5.8, "ωB97M-V": 5.1}, "spread_in_decades": 2.3}]}]}, "states": {"about": "All of these are r²SCAN+rVV10's, unless a key names another method. An atom's number is its place in the cell, and a bonded neighbour is any atom within about 1.3 times the sum of the covalent radii, which at a saddle can be a mere contact. Energies count from the surface before the step, with any arriving gas far away. An imaginary wavenumber is from DFT's curvature along a direction that the optimiser's model gave, so its size is a lower limit. Stiff vibrations are the harmonic ones above 1300 cm⁻¹, of the atoms around the reacting bonds alone. A slab's gap and edges are those of the whole thin slab at its k-points, surface states and underside included, so they aren't the material's own. Where a molecule has no bound empty level, its LUMO is a state of its box. The dipole is the whole cell's, and is positive where its positive end is on top.", "in_order": [{"state": "the surface before the step", "is": "a minimum", "lengths_Å": {"H102–C113": 3.8, "O105–H102": 0.98, "Al112–C113": 1.96}, "bonded_neighbours_Å": {"H102": "O105 0.98", "O105": "H102 0.98, Si81 1.68, Al112 2.00", "Al112": "O98 1.75, O105 2.00, C113 1.96, C117 1.96", "C113": "H114 1.09, H115 1.10, H116 1.10, Al112 1.96"}, "bader_charges_e": {"H102": 0.65, "O105": -1.52, "Al112": 2.47, "C113": -0.73}, "gap_eV": {"r²SCAN+rVV10": 5.1, "HSE06-D3(BJ)": 5.94}, "band_edges_from_the_vacuum_eV": {"r²SCAN+rVV10": {"highest_filled": -6.66, "lowest_empty": -1.56}, "HSE06-D3(BJ)": {"highest_filled": -7.3, "lowest_empty": -1.36}}, "dipole_e_Å": -0.07}, {"state": "the arriving gas", "is": "a molecule of H₂O", "lengths_Å": {"O121–H122": 0.96}, "stiff_vibrations_per_cm": [1642, 3811, 3913], "bonded_neighbours_Å": {"O121": "H122 0.96, H123 0.96", "H122": "O121 0.96"}, "bader_charges_e": {"O121": -1.13, "H122": 0.57}, "homo_lumo_gap_eV": {"r²SCAN+rVV10": 7.22, "HSE06-D3(BJ)": 7.97}}, {"state": "the path's start", "is": "a minimum", "energy_eV": -0.94, "lengths_Å": {"Al112–O121": 1.91, "H122–O105": 1.64, "H102–C113": 4.13, "O121–H122": 0.99, "O105–H102": 0.96, "Al112–C113": 1.96}, "bonded_neighbours_Å": {"H102": "O105 0.96", "O105": "H102 0.96, Si81 1.65", "Al112": "O98 1.77, O121 1.91, C117 1.95, C113 1.96", "C113": "H115 1.09, H116 1.10, H114 1.10, Al112 1.96", "O121": "H123 0.97, H122 0.99, Al112 1.91", "H122": "O121 0.99"}, "bader_charges_e": {"H102": 0.62, "O105": -1.43, "Al112": 2.47, "C113": -0.71, "O121": -1.35, "H122": 0.66, "sum over the atoms from the gas": -0.04}, "gap_eV": {"r²SCAN+rVV10": 4.58, "HSE06-D3(BJ)": 5.37}, "dipole_e_Å": -0.07, "other_bonds_since_the_reactants": "O105–Al112 parted"}, {"state": "the saddle", "is": "a saddle", "energy_eV": -0.22, "lengths_Å": {"Al112–O121": 1.82, "H122–O105": 1.37, "H102–C113": 1.37, "O121–H122": 1.07, "O105–H102": 1.28, "Al112–C113": 2.11}, "angles_deg": {"H122–O121–Al112": 103, "C113–Al112–O121": 101, "O121–H122–O105": 156, "H102–O105–H122": 83, "O105–H102–C113": 168, "Al112–C113–H102": 74}, "imaginary_wavenumber_per_cm": 1114, "bonded_neighbours_Å": {"H102": "C113 1.37", "O105": "Si81 1.60", "Al112": "O98 1.74, O121 1.82, C117 1.93, C113 2.11", "C113": "H115 1.09, H114 1.09, H116 1.10, H102 1.37, Al112 2.11", "O121": "H123 0.98, H122 1.07, Al112 1.82", "H122": "O121 1.07"}, "bader_charges_e": {"H102": 0.46, "O105": -1.49, "Al112": 2.5, "C113": -0.66, "O121": -1.41, "H122": 0.66}, "gap_eV": {"r²SCAN+rVV10": 5.65, "HSE06-D3(BJ)": 6.5}, "dipole_e_Å": 0.11, "other_bonds_since_the_reactants": "O105–Al112 parted"}, {"state": "the path's end", "is": "a minimum", "energy_eV": -1.21, "lengths_Å": {"Al112–O121": 1.7, "H122–O105": 0.99, "H102–C113": 1.09, "O121–H122": 1.65, "O105–H102": 2.53, "Al112–C113": 2.79}, "bonded_neighbours_Å": {"H102": "C113 1.09", "O105": "H122 0.99, Si81 1.60", "Al112": "O121 1.70, O98 1.72, C117 1.93", "C113": "H114 1.09, H115 1.09, H102 1.09, H116 1.09", "O121": "H123 0.97, Al112 1.70", "H122": "O105 0.99"}, "bader_charges_e": {"H102": 0.03, "O105": -1.51, "Al112": 2.49, "C113": -0.09, "O121": -1.49, "H122": 0.66}, "gap_eV": {"r²SCAN+rVV10": 6.11, "HSE06-D3(BJ)": 7.0}, "dipole_e_Å": 0.21, "other_bonds_since_the_reactants": "O105–Al112 parted"}, {"state": "the surface after the step", "is": "a minimum", "lengths_Å": {"Al112–O121": 1.71, "H122–O105": 0.97, "O121–H122": 2.4}, "stiff_vibrations_per_cm": [1466, 1471, 2996, 3062, 3081, 3711, 3903], "bonded_neighbours_Å": {"O105": "H122 0.97, Si81 1.67, Al112 2.00", "Al112": "O121 1.71, O98 1.74, O105 2.00, C117 1.95", "O121": "H123 0.96, Al112 1.71", "H122": "O105 0.97"}, "bader_charges_e": {"O105": -1.51, "Al112": 2.53, "O121": -1.45, "H122": 0.65}, "gap_eV": {"r²SCAN+rVV10": 5.53, "HSE06-D3(BJ)": 6.5}, "band_edges_from_the_vacuum_eV": {"r²SCAN+rVV10": {"highest_filled": -7.32, "lowest_empty": -1.79}, "HSE06-D3(BJ)": {"highest_filled": -8.1, "lowest_empty": -1.59}}, "dipole_e_Å": -0.26}, {"state": "the leaving gas", "is": "a molecule of CH₄", "lengths_Å": {"H102–C113": 1.09}, "bonded_neighbours_Å": {"H102": "C113 1.09", "C113": "H116 1.09, H115 1.09, H114 1.09, H102 1.09"}, "bader_charges_e": {"H102": -0.01, "C113": 0.02}, "homo_lumo_gap_eV": {"r²SCAN+rVV10": 9.74, "HSE06-D3(BJ)": 10.18}}]}, "structures": {"about": "Positions in Å of the reacting groups and the atoms that hold them, with the vacuum along +z. The slab is periodic in its plane, so two bonded atoms may be printed a cell apart. The minima and saddles are r²SCAN+rVV10's.", "the path's start": "Si81 5.12 12.34 12.76; O98 1.33 11.28 13.80; H102 5.69 12.08 14.90; O105 5.04 11.72 14.29; Al112 1.62 10.68 15.44; C113 1.93 12.23 16.59; H114 2.72 12.88 16.21; H115 2.22 11.95 17.61; H116 1.03 12.86 16.69; C117 0.48 9.15 15.89; O121 3.38 9.94 15.27; H122 4.03 10.60 14.93; H123 3.61 9.10 14.84", "the saddle": "Si81 5.06 12.37 12.84; O98 1.45 11.25 13.88; H102 3.87 12.21 15.05; O105 4.83 11.80 14.32; Al112 2.20 10.86 15.39; C113 3.04 12.69 16.04; H114 3.42 13.67 15.73; H115 3.47 12.48 17.02; H116 1.97 12.90 16.19; C117 1.08 10.15 16.80; O121 3.71 9.87 15.15; H122 4.39 10.56 14.71; H123 3.91 8.99 14.78", "the path's end": "Si81 5.10 12.33 12.85; O98 1.26 11.12 13.89; H102 3.05 12.61 15.61; O105 5.06 11.76 14.34; Al112 1.82 10.26 15.27; C113 2.46 12.66 16.53; H114 2.57 13.66 16.95; H115 2.84 11.94 17.25; H116 1.39 12.51 16.35; C117 0.58 9.60 16.58; O121 3.48 9.85 15.24; H122 4.47 11.02 14.63; H123 3.92 9.07 14.86"}, "notes_on_the_results": {"doubts": ["The products apart lie below the path's end, so the surface or the molecule has rearranged, and the desorption energy is no plain binding energy."]}, "run_times": ["search for the lowest product with the learned potential PET-MAD and D3(BJ), 2 runs (123 to 125 atoms): 386 to 559 s each on 16 vCPUs (AMD EPYC, Intel Xeon).", "first guesses at the step's saddles with the learned potential PET-MAD and D3(BJ), 2 runs (123 to 125 atoms): 370 to 457 s each on 16 vCPUs (AMD EPYC).", "relaxations with a learned potential, and not DFT, 3 runs (118 to 123 atoms): 26 to 67 s each on one shared H100.", "checks of the proposed structures with the learned potential PET-MAD and D3(BJ), 3 runs (123 to 125 atoms): 38 to 491 s each on 8 vCPUs (AMD EPYC, Intel Xeon).", "r²SCAN+rVV10 relaxation in our DFT code, with the learned potential PET-MAD choosing the steps, 15 runs (112 to 123 atoms): 32 to 292 s each on 16 vCPUs (AMD EPYC, Intel Xeon).", "r²SCAN+rVV10 single point in our DFT code, with a search for lower electronic states, 18 runs (112 to 123 atoms): 43 to 84 s each on 16 vCPUs (AMD EPYC, Intel Xeon).", "r²SCAN+rVV10 relaxation of a molecule in our DFT code, with the learned potential PET-MAD choosing the steps, 4 runs (3 to 13 atoms): 12 to 27 s each on 8 vCPUs (AMD EPYC).", "r²SCAN+rVV10 single point of a molecule in our DFT code, with a search for lower electronic states, 4 runs (3 to 13 atoms): 15 to 34 s each on 8 vCPUs (AMD EPYC).", "search for the step's paths with the learned potential PET-MAD and D3(BJ) (123 atoms): 4,974 s on 16 vCPUs (AMD EPYC).", "searches for saddles and their ends with a learned potential, and not DFT, 3 runs (123 atoms): 32 to 342 s each on one shared H100.", "turning groups about their bonds, with no energies: 2 s on 4 vCPUs (AMD EPYC).", "r²SCAN+rVV10 search for saddles and their ends in our DFT code, with the learned potential PET-MAD choosing the steps (123 atoms): 1,328 s on 16 vCPUs (AMD EPYC).", "rev-vdW-DF2 single point in our DFT code, with a search for lower electronic states, 2 runs (118 to 120 atoms): 40 to 59 s each on 16 vCPUs (AMD EPYC).", "RPBE single point in our DFT code, with a search for lower electronic states, 2 runs (118 to 120 atoms): 26 to 43 s each on 16 vCPUs (AMD EPYC).", "HSE06-D3(BJ) single point in our DFT code, with a search for lower electronic states, 2 runs (118 to 120 atoms): 15 s each on one H200.", "ωB97M-V single point in our DFT code, with a search for lower electronic states, 2 runs (118 to 120 atoms): 27 to 28 s each on one H200.", "rev-vdW-DF2 single point of a molecule in our DFT code, with a search for lower electronic states, 2 runs (3 to 5 atoms): 11 to 17 s each on 8 vCPUs (AMD EPYC).", "RPBE single point of a molecule in our DFT code, with a search for lower electronic states, 2 runs (3 to 5 atoms): 6 to 11 s each on 8 vCPUs (AMD EPYC).", "HSE06-D3(BJ) single point of a molecule in our DFT code, with a search for lower electronic states, 2 runs (3 to 5 atoms): 12 to 17 s each on 8 vCPUs (AMD EPYC).", "ωB97M-V single point of a molecule in our DFT code, with a search for lower electronic states, 2 runs (3 to 5 atoms): 34 to 43 s each on 8 vCPUs (AMD EPYC).", "rev-vdW-DF2 single points on 4 structures in our DFT code, with a search for lower electronic states (123 atoms): 187 s on 16 vCPUs (AMD EPYC).", "RPBE single points on 4 structures in our DFT code, with a search for lower electronic states (123 atoms): 138 s on 16 vCPUs (AMD EPYC).", "HSE06-D3(BJ) single points on 4 structures in our DFT code, with a search for lower electronic states (123 atoms): 47 s on one H200.", "ωB97M-V single points on 4 structures in our DFT code, with a search for lower electronic states (123 atoms): 93 s on one H200.", "r²SCAN+rVV10 force constants by finite differences in our DFT code, 5 runs (118 to 123 atoms): 646 to 1,043 s each on 16 vCPUs (AMD EPYC).", "r²SCAN+rVV10 force constants by finite differences in our DFT code, 2 runs (3 to 5 atoms): 35 to 95 s each on 8 vCPUs (AMD EPYC).", "single points of a molecule or a capped cluster in HSE06-D3(BJ), ωB97M-V, r²SCAN+rVV10, in a triple-zeta basis, in our DFT code, 7 runs (3 to 20 atoms): 4 to 18 s each on 8 vCPUs (AMD EPYC).", "CCSD(T) of a molecule or a capped cluster in a triple-zeta basis, with MP2 in a quadruple-zeta one, in our DFT code, 5 runs (15 to 20 atoms): 36 to 69 s each on 16 vCPUs (AMD EPYC, Intel Xeon).", "CCSD(T) of a molecule or a capped cluster in a triple-zeta basis, with MP2 in a quadruple-zeta one, in our DFT code, 2 runs (3 to 5 atoms): 4 to 7 s each on 8 vCPUs (AMD EPYC)."]}